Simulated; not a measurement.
{"formula": "Tl2BiP2S7", "space_group": "C2/c", "property": "relaxed structure and ground state", "method": {"name": "AM05", "program": "VASP 6.6.1", "in_general": "The crystal is relaxed with density functional theory in VASP, a plane-wave PAW code, using AM05, a GGA functional, with spin. DFT starts from a learned potential's guess (PET-MAD or PET-OMat) where that lies near the starting structure, and from the starting structure too where the guess goes far. A few collinear magnetic orders are tried wherever a moment survives, and the relaxation keeps the starting symmetry unless such an order lowers it. All this is at 0 K, for perfectly ordered crystals, without zero-point energy, spin–orbit coupling, a Hubbard U or long-range dispersion forces. VASP gives the energies, forces and stresses, and our own optimiser moves the atoms and the cell, with the stress corrected for the finite cutoff.", "caveats": ["Spin–orbit coupling, which is left out, may narrow this gap. In our tests on 266 insulators with bismuth, pooled over methods from PBE and r²SCAN to hybrids and G₀W₀, it took 0.45 eV off the gap in the median, and up to 1.7."]}, "structure": {"cell": {"a": 23.374, "b": 6.696, "c": 19.198, "beta": 120.02}, "sites": [["Tl", "8f", 0.0004, 0.0566, 0.3674], ["Tl", "8f", 0.1731, 0.499, 0.5305], ["Bi", "8f", 0.1637, 0.4299, 0.7457], ["P", "8f", 0.0493, 0.4582, 0.8066], ["P", "8f", 0.1653, 0.0189, 0.1401], ["S", "8f", 0.0298, 0.4613, 0.8968], ["S", "8f", 0.0963, 0.2048, 0.8019], ["S", "8f", 0.1018, 0.2172, 0.5922], ["S", "8f", 0.0993, 0.3005, 0.3001], ["S", "8f", 0.1086, 0.271, 0.1095], ["S", "8f", 0.218, 0.0228, 0.7636], ["S", "8f", 0.2308, 0.0303, 0.0988]], "relaxed_in": "AM05", "starting_structure": "a measured one from the Crystallography Open Database", "before_relaxation": {"space_group": "C2/c", "cell": {"a": 22.964, "b": 6.694, "c": 18.472, "beta": 121.2}, "sites": [["Tl", "8f", 0.011, 0.0234, 0.3864], ["Tl", "8f", 0.1819, 0.4988, 0.5269], ["Bi", "8f", 0.1605, 0.4558, 0.7454], ["P", "8f", 0.0488, 0.4824, 0.8112], ["P", "8f", 0.1624, 0.0021, 0.1348], ["S", "8f", 0.0242, 0.4837, 0.8996], ["S", "8f", 0.0985, 0.2295, 0.8104], ["S", "8f", 0.0986, 0.2356, 0.5827], ["S", "8f", 0.1015, 0.2754, 0.3088], ["S", "8f", 0.1048, 0.252, 0.0982], ["S", "8f", 0.2168, 0.0349, 0.7642], ["S", "8f", 0.2305, 0.0085, 0.0931]]}}, "values": {"volume_Å3_per_atom": 27.1, "density_g_per_cm3": 4.62, "band_gap_eV": 2.05, "least_direct_gap_eV": 2.13, "magnetic_order": "none"}, "measured": ["Measured at 175 K: a = 22.964 Å, b = 6.694 Å, c = 18.472 Å and β = 121.20° (McGuire et al., Chemistry of Materials, 2005; COD 4000519). The relaxed volume is 7.1% larger. In the measured cell, the relaxed fractional coordinates put the farthest atom 0.38 Å from its measured place."], "notes_on_the_results": {"notes": ["Relaxed Tl₂BiP₂S₇: space group C2/c, 48 atoms in the primitive cell, 27.10 Å³ per atom, 4.62 g/cm³", "Neighbours: Tl1 has 8 S at 3.14 to 3.56 Å [1 more S at 3.89 Å]. Tl2 has 5 S at 3.04 to 3.47 Å [1 more S at 3.79 Å]. Bi has 7 S at 2.76 to 3.02 Å. P1 has 3 S (1 at 2.00, 1 at 2.03 and 1 at 2.05 Å) and 1 P at 2.24 Å. P2 has 4 S (2 at 2.04, 1 at 2.05 and 1 at 2.07 Å). S1 has 1 P at 2.00 Å and 3 Tl (1 at 3.04, 1 at 3.29 and 1 at 3.53 Å). S2, S3 and S4 have 1 P at 2.03 to 2.05 Å, 1 Bi at 2.76 to 2.92 Å and 2 Tl at 3.12 to 3.56 Å. S5 has 1 P at 2.04 Å, 1 Bi at 3.02 Å and 2 Tl at 3.04 and 3.14 Å. S6 has 1 P at 2.07 Å, 2 Bi at 2.93 and 2.95 Å and 1 Tl at 3.47 Å. S7 has 1 P at 2.05 Å, 1 Bi at 2.77 Å (P–S–Bi 91°) and 1 Tl at 3.42 Å. The shortest Tl–P distance is 3.81 Å.", "DFT ends in this structure both from the starting structure and from a learned potential's guess.", "Elemental S couldn't be calculated in AM05, so there is no formation energy.", "Magnetism: no moments survive from a start with parallel spins.", "Band gap (AM05): 2.05 eV, indirect, from a point near k = (1, 0.36, 0) to a point near k = (0.26, 0, 0.39). The least direct gap is 2.13 eV, at a point near k = (0.37, 0, 0.33). Spin–orbit coupling, which is left out, may narrow this gap. In our tests on 266 insulators with bismuth, pooled over methods from PBE and r²SCAN to hybrids and G₀W₀, it took 0.45 eV off the gap in the median, and up to 1.7. Here k is in the reciprocal axes of the conventional cell."]}, "run_times": {"this_calculation": ["The learned potential PET-MAD, first guess at the structure, which DFT may not use (48 atoms): 35 s on 4 vCPUs (AMD EPYC).", "VASP, AM05 single point, 2 runs (48 atoms, 5 k-points, spin-polarised, light settings): 4.2 to 69 min each on 32 vCPUs (Intel Xeon).", "The learned potential PET-OMat, finite-difference Hessian to precondition DFT's relaxation, 3 runs (48 atoms): 17 to 18 s each on 4 vCPUs (Intel Xeon), summing to 52 s.", "VASP, AM05 relaxation, 3 runs (48 atoms): from 16 min (3 k-points, 7 steps) to 44 min (24 k-points, 3 steps) on 32 vCPUs, summing to 78 min.", "VASP, AM05 single point with band energies (48 atoms, 10 k-points, bands at 73 k-points): 31 min on 32 vCPUs (AMD EPYC).", "Together these used 97 vCPU-hours."]}}